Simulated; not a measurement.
{"formula": "Na3Li(NO3)4", "space_group": "R32", "property": "electric field gradients and quadrupole couplings", "method": {"name": "r²SCAN", "program": "dft", "known_error": "In our tests on 74 crystals, 83 quadrupole couplings of various elements lay typically 10% from the measured ones, and within 25% four times in five, though small ones can be far off."}, "notes": ["The gradients are for atoms at rest. Vzz is the tensor's principal value of largest size. A coupling is the size of eQVzz/h, for the isotope's tabulated quadrupole moment Q (Stone, IAEA, INDC(NDS)-0833, 2021). A site's number counts its element's sites in the structure's order.", "The remaining notes are on the crystal's structure and ground state.", "The gap in r²SCAN is typically 20 to 30% too narrow, by our tests."], "caution": "Some of these results are doubtful; see the notes after them.", "values": {"sites": {"Na": {"Vzz_1e21_V_per_m2": -0.31, "asymmetry": 0.68, "Vzz_axis": "at 48° to its shortest bond (to O)", "isotope": "23Na", "quadrupole_coupling_size_MHz": 0.791, "highest_NQR_line_MHz": 0.425}, "Li": {"Vzz_1e21_V_per_m2": -0.029, "asymmetry": 0.0, "isotope": "7Li", "quadrupole_coupling_size_MHz": 0.028, "highest_NQR_line_MHz": 0.014}, "N1": {"Vzz_1e21_V_per_m2": -0.016, "asymmetry": 0.0, "isotope": "14N", "quadrupole_coupling_size_MHz": 0.0077, "highest_NQR_line_MHz": 0.0058}, "N2": {"Vzz_1e21_V_per_m2": -0.28, "asymmetry": 0.94, "isotope": "14N", "quadrupole_coupling_size_MHz": 0.137, "highest_NQR_line_MHz": 0.135}, "O1": {"Vzz_1e21_V_per_m2": 21.3, "asymmetry": 0.9, "isotope": "17O", "quadrupole_coupling_size_MHz": 13.2, "highest_NQR_line_MHz": 3.54}, "O2": {"Vzz_1e21_V_per_m2": 21.6, "asymmetry": 0.86, "isotope": "17O", "quadrupole_coupling_size_MHz": 13.3, "highest_NQR_line_MHz": 3.61}, "O3": {"Vzz_1e21_V_per_m2": 21.9, "asymmetry": 0.79, "isotope": "17O", "quadrupole_coupling_size_MHz": 13.6, "highest_NQR_line_MHz": 3.72}}}, "structure": {"cell": {"a": 10.077, "c": 8.317}, "sites": [["Na", "9d", 0.5102, 0, 0], ["Li", "3a", 0, 0, 0], ["N", "3b", 0, 0, 0.5], ["N", "9e", 0.4879, 0, 0.5], ["O", "9e", 0.6112, 0, 0.5], ["O", "9e", 0.8761, 0, 0.5], ["O", "18f", 0.0301, 0.2085, 0.836]], "relaxed_in": "r²SCAN", "starting_structure": "a calculated one from the Alexandria database"}, "ground_state": {"method": "r²SCAN", "program": "dft", "energy_above_hull_meV_per_atom": 36, "magnetic_order": "none"}, "notes_on_the_results": {"notes": ["Where the asymmetry is near 1, Vzz's sign and axis say little."]}, "run_times": {"this_property": ["r²SCAN single point with electric field gradients (20 atoms, 160 k-points): 38 s on 4 vCPUs (Intel Xeon)."]}}